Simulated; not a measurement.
{"formula": "Na2Ga2GeSe6", "space_group": "Fdd2", "property": "electric field gradients and quadrupole couplings", "method": {"name": "r²SCAN+rVV10", "program": "dft", "known_error": "In our tests on 74 crystals, 83 quadrupole couplings of various elements lay typically 10% from the measured ones, and within 25% four times in five, though small ones can be far off."}, "notes": ["The gradients are for atoms at rest. Vzz is the tensor's principal value of largest size. A coupling is the size of eQVzz/h, for the isotope's tabulated quadrupole moment Q (Stone, IAEA, INDC(NDS)-0833, 2021). A site's number counts its element's sites in the structure's order.", "The remaining notes are on the crystal's structure and ground state.", "The gap in r²SCAN+rVV10 is typically 20 to 30% too narrow, by our tests."], "caution": "Some of these results are doubtful; see the notes after them.", "structure": {"cell": {"a": 13.199, "b": 23.62, "c": 7.531}, "sites": [["Na", "16b", 0.084, 0.2042, 0], ["Ga", "16b", 0.1112, 0.1164, 0.538], ["Ge", "8a", 0, 0, 0.2481], ["Se", "16b", 0.0459, 0.4223, 0.5705], ["Se", "16b", 0.0621, 0.3594, 0.0773], ["Se", "16b", 0.1078, 0.2716, 0.6759]], "relaxed_in": "r²SCAN+rVV10", "starting_structure": "a calculated one from the Materials Cloud three-dimensional crystals database, as copied in the data set Massive Atomic Diversity"}, "values": {"sites": {"Na": {"Vzz_1e21_V_per_m2": 0.96, "asymmetry": 0.52, "isotope": "23Na", "quadrupole_coupling_size_MHz": 2.43, "highest_NQR_line_MHz": 1.27}, "Ga": {"Vzz_1e21_V_per_m2": -3.02, "asymmetry": 0.77, "Vzz_axis": "at 13° to its shortest bond (to Se)", "isotope": "69Ga", "quadrupole_coupling_size_MHz": 12.5, "highest_NQR_line_MHz": 6.83}, "Ge": {"Vzz_1e21_V_per_m2": -1.35, "asymmetry": 0.11, "isotope": "73Ge", "quadrupole_coupling_size_MHz": 6.38, "highest_NQR_line_MHz": 1.06}, "Se1": {"Vzz_1e21_V_per_m2": -32.5, "asymmetry": 0.83}, "Se2": {"Vzz_1e21_V_per_m2": -26.6, "asymmetry": 0.54}, "Se3": {"Vzz_1e21_V_per_m2": -29.0, "asymmetry": 0.99}}}, "ground_state": {"method": "r²SCAN+rVV10", "program": "dft", "energy_above_hull_meV_per_atom": 0, "magnetic_order": "none"}, "notes_on_the_results": {"notes": ["By Löwdin's projections, Ga's p orbital along the axis of Vzz holds 0.60 electrons, and the two across it 0.58 each on average. These counts move charge from anions to cations, so they compare only between sites with like neighbours, and to about 0.03 electron. In our tests an imbalance of under 0.2 electron followed the gradient poorly.", "Where the asymmetry is near 1, Vzz's sign and axis say little."]}, "run_times": {"this_property": ["r²SCAN+rVV10 single point with electric field gradients (22 atoms, 75 k-points): 24 s on 16 vCPUs (AMD EPYC).", "r²SCAN+rVV10 single point (22 atoms, 75 k-points): 30 s on 16 vCPUs (AMD EPYC).", "Together these used 14 vCPU-minutes."]}}